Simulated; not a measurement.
{"formula": "Na3Y2NpS6", "space_group": "C2/m", "property": "electric field gradients and quadrupole couplings", "method": {"name": "r²SCAN", "program": "dft", "known_error": "In our tests on 74 crystals, none a known magnet or with a U, 83 quadrupole couplings lay typically 10% from the measured ones, but small ones can be far off, and in four salts with nearly degenerate d orbitals Fe's Mössbauer splittings were mostly 1.6 to 3 times too large."}, "notes": ["The gradients are for atoms at rest. Vzz is the tensor's principal value of largest size. A coupling is the size of eQVzz/h, for the isotope's tabulated quadrupole moment Q (Stone, IAEA, INDC(NDS)-0833, 2021). A site's number counts its element's sites in the structure's order.", "Spin–orbit coupling is left out, which can move the gradients at and beside Np. In our tests it moved some heavy elements' by next to nothing, and Bi's in Bi₂Se₃ by over half.", "The remaining notes are on the crystal's structure and ground state.", "A partly filled 5f shell has several states in r²SCAN, and a calculation can end in one that is up to 0.1 eV per atom above the lowest, with another gap and another ranking of the magnetic orders.", "The ground state's moments on neptunium are the spins alone, without the orbital moments that spin–orbit coupling brings. The real moments on neptunium, and their order, may be quite different, or they may vanish.", "r²SCAN puts the filled 5f levels of neptunium too high and the empty ones too low, so the real gap may be much wider than r²SCAN's.", "With spin–orbit coupling a gap in r²SCAN is usually too narrow, so it needn't be nearer the real one than the gap without.", "r²SCAN can choose the wrong magnetic order, or give one to a crystal that really has none."], "caution": "The crystal's structure or ground state is in some doubt; see the notes after the results.", "structure": {"cell": {"a": 6.965, "b": 12.051, "c": 7.017, "beta": 109.26}, "sites": [["Na", "2a", 0, 0, 0], ["Na", "4g", 0, 0.3329, 0], ["Y", "4h", 0, 0.1661, 0.5], ["Np", "2d", 0, 0.5, 0.5], ["S", "4i", 0.237, 0, 0.7309], ["S", "8j", 0.2469, 0.3302, 0.7297]], "relaxed_in": "r²SCAN", "starting_structure": "a calculated one from the Alexandria database"}, "values": {"sites": {"Na1": {"Vzz_1e21_V_per_m2": -0.23, "asymmetry": 0.06, "Vzz_axis": "at 16° to its shortest bond (to S)", "isotope": "23Na", "quadrupole_coupling_size_MHz": 0.587, "highest_NQR_line_MHz": 0.294}, "Na2": {"Vzz_1e21_V_per_m2": -0.144, "asymmetry": 0.68, "Vzz_axis": "at 41° to its shortest bond (to S)", "isotope": "23Na", "quadrupole_coupling_size_MHz": 0.363, "highest_NQR_line_MHz": 0.195}, "Y": {"Vzz_1e21_V_per_m2": 1.43, "asymmetry": 0.23}, "Np": {"Vzz_1e21_V_per_m2": null}, "S1": {"Vzz_1e21_V_per_m2": -0.61, "asymmetry": 0.2, "isotope": "33S", "quadrupole_coupling_size_MHz": 1.02, "highest_NQR_line_MHz": 0.512}, "S2": {"Vzz_1e21_V_per_m2": -0.93, "asymmetry": 0.5, "isotope": "33S", "quadrupole_coupling_size_MHz": 1.56, "highest_NQR_line_MHz": 0.81}}}, "ground_state": {"method": "r²SCAN", "program": "dft", "energy_above_hull_meV_per_atom": 2, "magnetic_order": "antiferromagnetic"}, "notes_on_the_results": {"notes": ["In 10²¹ V/m², Vzz comes out as +12.8 (asymmetry 0.23) at Np. That isn't given as a value, since the f shell may be partly filled, and this calculation can't be relied on for which of its orbitals are filled.", "The gradients are those of the magnetic state, whose order, uneven filling of the orbitals or slight distortion can give a site a gradient or an asymmetry that the structure's symmetry forbids. Where it makes a site's atoms differ, the largest is given. Vzz runs from −0.93 to −0.62 at S2. An NQR line leaves out the hyperfine field of that order, which would split it.", "The remaining notes are on the crystal's structure and ground state.", "The ground state's band edges weren't searched for again with spin–orbit coupling, so its gap with that may be too wide."]}, "run_times": {"this_property": ["r²SCAN single point with electric field gradients, with its SCF unconverged, 2 runs (48 atoms, 48 k-points, spin-polarised): 24 to 55 min each on 16 vCPUs (Intel Xeon).", "r²SCAN single point with electric field gradients (48 atoms, 48 k-points, spin-polarised): 30 min on 32 vCPUs (Intel Xeon).", "Together these used 37 vCPU-hours."]}}